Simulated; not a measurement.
{"formula": "Mn3BrCl7", "space_group": "P3m1", "property": "Bader charges", "method": {"name": "r²SCAN+U+rVV10 (U = 1.7 eV on Mn), with Bader's analysis of the density", "program": "our DFT code", "known_error": "In our tests on over 100 crystals, our DFT code's and VASP's mean charges of an element differed by 0.01 e in the median, and by about 0.3 e at most, in perchlorates, where our DFT code's match a calculation with all the electrons."}, "notes": ["Sites are numbered by element in the order of the structure's list, and are given only where an element's atoms differ by 0.05 e or more.", "A Bader charge is not an oxidation state: in a salt it's usually smaller, and in an alloy it also counts how the atoms share the space.", "Our own script averages the atoms' charges, and gives any maximum of the density on a bond between two like atoms of a non-metal or metalloid to those atoms.", "Electrons between the atoms, as in an electride, count as an atom's unless the density has a maximum there.", "The remaining notes are on the crystal's structure and ground state.", "r²SCAN+U+rVV10 can choose the wrong magnetic order, or give one to a crystal that really has none."], "caution": "The crystal's structure or ground state is in some doubt; see the notes after the results.", "values": {"mean_charges_e": {"Mn": 1.54, "Br": -0.58, "Cl": -0.57}, "charges_of_unlike_sites_e": {"Cl1": -0.69, "Cl2": -0.55, "Cl3": -0.56}, "mean_basin_volumes_Å3": {"Mn": 10.1, "Br": 32.1, "Cl": 28.9}}, "structure": {"cell": {"a": 7.165, "c": 5.991}, "sites": [["Mn", "3d", 0.1678, 0.8322, 0], ["Br", "1a", 0, 0, 0.284], ["Cl", "1b", "1/3", "2/3", 0.7454], ["Cl", "3d", 0.4911, 0.5089, 0.2173], ["Cl", "3d", 0.8412, 0.1588, 0.7875]], "relaxed_in": "r²SCAN+U+rVV10 (U = 1.7 eV on Mn)", "starting_structure": "a calculated one from the Alexandria database"}, "ground_state": {"method": "r²SCAN+U+rVV10", "program": "our DFT code", "energy_above_hull_meV_per_atom": 80, "magnetic_order": "ferromagnetic", "kind_of_order_is_decided_in_this_method": false}, "notes_on_the_results": {"notes": ["The remaining notes are on the crystal's structure and ground state.", "The magnetic order is undecided, since the lowest states are too close to rank with confidence.", "The crystal comes out as a metal with its U, which suits insulators: a U favours moments, and an order of charges or orbitals that would open a gap can be missed."]}, "run_times": {"this_property": ["Our DFT code, r²SCAN+U+rVV10 single point with Bader charges (11 atoms, 480 k-points, spin-polarised): 1.7 min on 16 vCPUs (Intel Xeon)."]}}